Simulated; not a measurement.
{"formula": "Ti5CoSb2", "space_group": "I4/mcm", "property": "Bader charges", "method": {"name": "r²SCAN, with Bader's analysis of the density", "program": "our DFT code", "known_error": "In our tests on over 100 crystals, our DFT code's and VASP's mean charges of an element differed by 0.01 e in the median, and by about 0.3 e at most, in perchlorates, where our DFT code's match a calculation with all the electrons."}, "notes": ["Sites are numbered by element in the order of the structure's list, and are given only where an element's atoms differ by 0.05 e or more.", "A Bader charge is not an oxidation state: in a salt it's usually smaller, and in an alloy it also counts how the atoms share the space.", "Our own script averages the atoms' charges, and gives any maximum of the density on a bond between two like atoms of a non-metal or metalloid to those atoms.", "Electrons between the atoms, as in an electride, count as an atom's unless the density has a maximum there.", "The values leave out spin–orbit coupling.", "The remaining notes are on the crystal's structure and ground state.", "r²SCAN puts the magnetic metals Cr, Fe and Co too low in energy beside many of their compounds, so one that has been made can seem unstable, most of all where that element is among its competing phases.", "r²SCAN can give a metal moments that are too large, or that the real one lacks, and can choose the wrong order."], "structure": {"cell": {"a": 10.383, "c": 5.136}, "sites": [["Ti", "4b", 0, 0.5, 0.25], ["Ti", "16k", 0.0698, 0.2019, 0], ["Co", "4a", 0, 0, 0.25], ["Sb", "8h", 0.164, 0.664, 0]], "relaxed_in": "r²SCAN", "starting_structure": "a calculated one from the Materials Project"}, "values": {"mean_charges_e": {"Ti": 1.06, "Co": -1.79, "Sb": -1.75}, "charges_of_unlike_sites_e": {"Ti1": 0.8, "Ti2": 1.12}, "mean_basin_volumes_Å3": {"Ti": 12.3, "Co": 18.5, "Sb": 29.2}}, "ground_state": {"method": "r²SCAN", "program": "our DFT code", "energy_above_hull_meV_per_atom": 40, "magnetic_order": "ferromagnetic"}, "run_times": {"this_property": ["Our DFT code, r²SCAN single point with Bader charges (16 atoms, 320 k-points, spin-polarised): 58 s on 16 vCPUs (Intel Xeon)."]}}